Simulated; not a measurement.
{"film": "CuAl2", "face": "θ-CuAl₂(001)", "precursor": "Cu(hfac)2", "co_reactants": ["AlH(CH3)2"], "abbreviations": {"Hhfac": "hexafluoroacetylacetone (enol), C5H2O2F6", "hfac": "hexafluoroacetylacetonate, C5HO2F6"}, "about": "A calculated cycle of thermal atomic layer deposition (ALD), in growth on one face of the film itself, so it says nothing of nucleation on another material. Its values are calculated, and use a measurement only where they say so. The precursor and the process may never have been tried, and volatility wasn't calculated. * marks an adsorbed species, (g) a gas and (s) a solid. Formulas show which atoms are joined, and no multiple bonds.", "caveat": "In rev-vdW-DF2's tests of this slab with Cl, CO and an adatom, a finer k-mesh than the energies' moved an energy of adsorption by up to 0.07 eV (5.8%), a wider cell (where the site was the same) by 0.02 eV (1.8%), and more held layers by 0.10 eV (8.0%), where the percentages are of those energies' mean size. The film is taken to be this form of the crystal, though it may grow in another, or be amorphous.", "series": ["Thermal ALD on θ-CuAl₂(001) with AlH(CH3)2, in which the metal's precursor changes", "Thermal ALD on θ-CuAl₂(001) from Cu(hfac)2, in which the co-reactant changes", "Thermal ALD from Cu(hfac)2 and AlH(CH3)2, in which the film or its face changes"], "conditions": "Cu(hfac)2 at 10 Pa for 2 s, then AlH(CH3)2 at 100 Pa for 10 s, each followed by 5 s in vacuum. Single AlH(CH3)2 units are in equilibrium with larger molecules, which are taken to land as such units with no barrier.", "method": {"slab": "The slab was cut from the crystal at rev-vdW-DF2's lattice (a = 6.044, c = 4.870 Å), and is 7.1 Å thick, with its lowest 55% of atoms held and Al outermost. In rev-vdW-DF2 it had the lowest surface energy of 29 endings of 9 low-index faces that aren't polar, each in its smallest cell, at chemical potentials midway between those of the film's equilibria with its two neighbouring solids.", "dft": "Plane-wave PAW DFT in our DFT code. Each adsorbed fragment and each step was calculated alone on a slab about 11 to 14 Å wide. Learned potentials proposed poses and paths, and rev-vdW-DF2 gave the structures and the adsorbates' harmonic vibrations. r²SCAN+rVV10, optB88-vdW and RPBE are single points on those. optB88-vdW is close kin to rev-vdW-DF2, so their agreement shows little. RPBE has no dispersion, and can leave a molecule unbound on those structures, which acts as a false barrier to its landing, so its kinetics means little for bulky precursors.", "network": "The steps were listed by rule: the loss of each ligand, the scissions of small fragments, chosen transfers of H and of ligands, and the ways to volatile products. A step outside that list may be faster. A metal complex or silane that any of our cycles doses is taken only in the pose in which it lands, even where a step makes it on the face. Some have a form that is lower by 0.2 to about 2 eV, so such a step can be far too slow. A larger ligand breaks down only by the one or two routes that a rough search with the learned potential PET-MAD found easiest, and takes H in one order. That choice matters: for one Ru precursor, adding other cycles' carbon fragments cut the growth 7 to 600 times, and the precursor's own deposition thousands of times. The co-reactant by itself runs on all this cycle's steps, which depend on the precursor's ligands, so its own deposit, and whether growth counts as self-limited, can differ greatly between cycles on one face.", "rates": "Harmonic transition-state theory, on the adsorbates' own modes less a saddle's lowest, with those under 50 cm⁻¹ raised to that, and ideal gases with their full entropy. There's no tunnelling, and equivalent paths count once. Diffusion and a molecule's landing in its adsorbed state are assumed to have no barrier. An atom joins or leaves a solid, with no barrier, as a bare adatom. On a flat face a lone one usually lies well above the solid, so the last ligand may leave more easily at a real step or island. A metal atom can also do so with one of the face's O, as at a kink, and in a further run with one halogen. Either can give etching, which may or may not be real. Where DFT's layers of a compound film's own elements, or of Al or Zn, gather into islands, atoms also pass straight between those and the solids, which can speed etching as well as growth, though a step's values are a lone adatom's. Other atoms first have to leave theirs.", "simulation": "Our own mean-field rate equations, with 15 sites a nm² and nothing fitted to measurements, ran from the clean face for up to 100 cycles. Residues can go on building up for thousands, so even a growth that isn't marked as still changing may later fall, or stop. By-products never return, one with a metal, Si or B but no C or H leaves no faster than its vapour pressure in that functional allows (where it isn't also a reactant, and the calculated solids and 100 Pa of O2 can make it up; RPBE's is often many powers of ten above the others', and can give false etching), and the face keeps its structure. In a cycle, residues stay on top and block the face, and a solid that their chemical potentials favour is only noted. The precursor was also run by itself, on the steps that all its cycles on this face share, and once more with its metal's carbides, nitrides, oxides and phosphides free to grow and one atomic layer of the film within reach. Any carbon of its own can also become graphite, with no barrier, in a third such run, and in no other. In those three its own O, and its N except on a nitride, are crowded as its other fragments are. No other solid has a surface of its own, so the model can miss the growth of an oxide that ends a real window. The cycles ended sooner only where they repeated exactly, or were very slow to integrate. Any others are marked as still changing if their deposit varied by over 5% plus 0.005 atoms a nm² in the last 30, unless they swing. A swing's mean can depend on the time steps. The metal and each calculated compound of the film's two elements can grow, with no barrier to nucleation or to mixing, though a bare metal atom reaches a compound only through its pure solid, and one atomic layer of the earlier film can react in each cycle, or in the whole of a reactant's run by itself. Many windows rest on that depth. Bare foreign adatoms that are under 1e-20 a site name no solid, unless the face also holds islands of them, or bare carbon chains.", "crowding": "A fragment's binding weakens as in DFT's layers of it, or of one with the same two or more atoms other than H, and steeply beyond the densest, which a small cell can make too sharp for a large ligand. Any other, and NH3, is raised by the layer's spreading pressure times its van der Waals footprint, and if it's volatile by at most its binding. Any attraction in DFT's layers is left out, unless single atoms gather into islands. A gas with a calculated vapour pressure counts as volatile above 1e-4 Pa, a sharp switch that can itself start or stop the growth. Only this cycle's own layers lend their curves, so another cycle on this face may crowd the same fragment differently. A molecule that may lie on top of the layer takes almost no room, so one that evaporates slowly can pile up past a layer. A metal complex's saddle is raised as its reactants are, and any other by the mean of its two sides. There are no hydrogen bonds between unlike species, so NH3 and H2O are hindered too much. In 5678 of our rev-vdW-DF2 calculations of a fragment or a saddle in a layer of another, made after this rule was chosen, the mean rise was 0.52 eV, and 0.80 eV by this rule, whose mean error was 0.50 eV (77% of the rises' mean size). 40% of those layers were of O, CO, Cl or F, and 75% on pure metals. A full layer can jam, since a step's products need their whole size in it, which can give a false lack of growth. Growth can be very sensitive to those sizes: making one residue 7% smaller cut one cycle's a hundredfold, and giving fragments that differ only in H their own sizes, in place of one, moved some onsets by over 200 K, in several functionals alike. The model also assumes that H crowds only H, that bare metal atoms crowd only each other, that a co-reactant's own O, N, halogen, Si, B, Al or Zn species crowd only each other (but for O beside a halide or oxide precursor), and that all the rest crowd each other. In DFT's layers those groups do crowd each other. The assumption stands in for a real layer's defects and for reactions on top of it, so the groups' amounts can add up to more than a real face holds. One further run has a single group. Where a layer was calculated in two cells, and its lone fragment binds more strongly in the wider one than in the narrower, that gain is left out, as is any smaller repulsion."}, "checks_against_measurements": ["This model missed our pass mark against published processes (70% of each outcome right, and temperatures within 50 K, better than guessing their median and 75% in order). So did an earlier version, whose cases guided its changes. It ran at its own doses, on flat faces, and is fitted to no case, but wasn't built blind to any. Growth counted, self-limited or not, at any temperature that the paper tried, unless one foreign solid stayed favoured. The figures are rev-vdW-DF2's. Its new cases are too few for a pass. Of 6 processes that grew the metal, it grew it in 3, but all of those are just old cases with one more dose. In 6 that grew an oxide or a nitride, it grew no metal, but nothing else either. For 7 precursors, its temperatures of decomposition were a mean 219 K from the published ones (42% of the absolute temperature; +162 K with its sign), or 120 K (23%; +40 K) if their carbon can become graphite, against 85 K for guessing their median. Many of the published ones are only upper bounds, and one is disputed. On the old cases, which are no test of the changes, it grew the metal in 19 of the 24 that did (RPBE in 4, and rev-vdW-DF2 in 2 if every adsorbate crowds every other), and wrongly in 3 of the 11 that didn't. It was off by 78 K (16%; +58 K) in 18 lowest reported temperatures of growth, against 47 K for guessing, and by 267 K (50%; +255 K) in 8 of decomposition, or 126 K (24%; +37 K) with graphite, against 86 K. Temperatures outside 50 to 650 °C count as those ends, and without graphite 9 of the 15 precursors didn't decompose below 650 °C. Most of the processes that grew the metal burn the ligands of Ru, Rh or Ir, and none confirms the model's growth from a chloride, or of a silicide or an aluminide.", "Against the tabulated enthalpies of 26 whole reactions of 12 precursors (halides, carbonyls and RuO₄), for each molecule of precursor, the mean absolute error was 1.57 eV (47% of the mean size) in rev-vdW-DF2, 1.59 (47%) in r²SCAN+rVV10, 1.94 (57%) in optB88-vdW and 1.76 (52%) in RPBE. Every one was too far uphill in every method, so the methods' spread doesn't show this error. VASP repeated three of them in all but RPBE, and was a further 0.05 to 0.36 eV uphill (2% to 13% of the error). In rev-vdW-DF2, 93 differences between them of over 0.3 eV (5.1 on average) were 15% off, and 95% had the right sign. So rev-vdW-DF2 missed our pass mark (0.5 eV and 15%). For 3 that burn two precursors' ligands, the mean absolute error was 5.53 eV (8.9% of the mean size) in rev-vdW-DF2, 4.46 (7.1%) in r²SCAN+rVV10, 5.67 (9.1%) in optB88-vdW and 4.88 (7.8%) in RPBE. So rev-vdW-DF2 missed our pass mark (the same).", "Against 15 barriers of small molecules on Ru, Rh, Ir and NiAl, derived from measurements (three are those of functionals that match molecular beams, one of them RPBE), the mean absolute error was 0.41 eV (46% of the mean size) in rev-vdW-DF2, 0.50 (55%) in r²SCAN+rVV10, 0.35 (39%) in optB88-vdW and 0.16 (18%) in RPBE. On average rev-vdW-DF2 put the 7 from the gas 0.56 eV (77%) too low, the 5 splittings on the surface 0.29 eV (31%) too low and the 3 recombinations 0.28 eV (22%) too high. In rev-vdW-DF2, 29 differences between them of over 0.2 eV (0.87 on average) were 58% off, and 86% had the right sign. So rev-vdW-DF2 missed our pass mark (0.2 eV and 25%, with differences under 50% off and 85% right in sign). RPBE met it. Trends between faces are barely tested. No measured case had a halogen, a precursor or a large ligand, or was on Mo or a silicide.", "Against 9 binding energies of H, O and small molecules on Ru, Rh and Ir, derived from measurements, the mean absolute error was 0.33 eV (29% of the mean size) in rev-vdW-DF2, 0.49 (43%) in r²SCAN+rVV10, 0.33 (29%) in optB88-vdW and 0.29 (25%) in RPBE. In rev-vdW-DF2, all of them were too strong. RPBE's error is mostly that of NH₃ and two alkanes, which it binds too weakly or not at all. In rev-vdW-DF2, 7 differences between them of over 0.2 eV (0.61 on average) were 25% off, and 100% had the right sign. So rev-vdW-DF2 missed our pass mark (0.2 eV and 25%, with differences under 50% off and 85% right in sign). Trends between faces are barely tested. No measured case had a halogen, a precursor or a large ligand, or was on Mo or a compound."], "this_network": {"fragments": 87, "steps": {"with a saddle": 119, "with an estimated top": 1, "dropped, since a fragment of theirs falls apart by itself": 2}, "layers": 15}, "how_steps_are_given": "Each functional's list is the reaction energy and the barrier (electronic, in eV), and log10 of the rate constant per second at 200, 300 and 400 °C. All are for the bare face, and count from reactants that lie apart, so crowding changes them. A rate is the constant times each reactant's coverage, and a landing's is for one site at its dose's pressure. The bonds and the prefactor are rev-vdW-DF2's, and the prefactor goes with the electronic barrier at 300 °C. The lists of fastest steps rank only scissions, chosen transfers and desorption, and not additions or most other reverse steps, which may be faster.", "cycle": {"simulation": "rev-vdW-DF2's at 125 °C", "outcome": "growth, with solid C favoured; the co-reactant by itself, from the clean face, goes on depositing its own metal", "its last cycle's balance for each Cu atom, to two figures, without traces but with side reactions, which an endless supply of gas can make huge": "Cu(hfac)2(g) + 6.2 [AlH(CH3)2]2(g) + 0.16 [AlH(CH3)2]3(g) → 0.98 CuAl2(s) + 0.68 Al(s) + 1.3 Al(hfac)(CH3)2(g) + 0.71 AlH2(hfac)(g) + 6.8 Al(CH3)3(g) + 1.5 AlH(CH3)2(g) + 5 H2(g)", "doubt": "For its gases to leave at 125 °C, the model's crowding has to weaken their binding: AlH2(hfac)'s by at least 1.1 eV. On a real face they may stay, or react in another way.", "route": "One closed route along that cycle's net flows, for one unit of CuAl2. Others run beside it, so its net reaction needn't be the balance.", "net": {"reaction": "Cu(hfac)2(g) + 4 [AlH(CH3)2]2(g) → CuAl2(s) + 2 Al(hfac)(CH3)2(g) + 4 Al(CH3)3(g) + 4 H2(g)", "electronic energy, and free energy at 200, 300 and 400 °C with each gas at 1 bar, in eV": {"rev-vdW-DF2": [-2.83, -6.39, -7.08, -7.77], "r²SCAN+rVV10": [-2.42, -5.99, -6.68, -7.37], "optB88-vdW": [-2.43, -6.0, -6.68, -7.37], "RPBE": [-2.69, -6.26, -6.94, -7.63]}, "agreement": "The functionals agree on the sign at 300 °C, where they differ by up to 0.40 eV, or 6% of its mean size.", "by_other_methods": {"about": "Enthalpy at 298 K, partly from measurement. The gases and the solid's free atoms are in each method, in Gaussians, with rev-vdW-DF2's vibrations. The atoms condense by their elements' measured enthalpies of sublimation (CRC Handbook, 2000), and a compound forms from its elements in rev-vdW-DF2. It has no spin–orbit coupling, whose lowering of a heavy atom would put deposition further downhill. No rate or simulation uses it. Against the tabulated enthalpies of 12 reductions of gaseous halides and oxides by H₂, the mean absolute error was 0.46 eV (20% of the mean size) in ωB97M-V, 0.55 (23%) in ωB97M(2) and 0.35 (15%) in CCSD(T). So ωB97M-V missed our pass mark (0.5 eV and 15%). On the 26 reactions by which the slabs' methods were checked, the mean absolute error was 0.72 eV (21% of the mean size) in ωB97M-V, 0.85 (25%) in ωB97M(2) and 0.32 (9.4%) in CCSD(T). On the 3 that burn ligands, the mean absolute error was 1.68 eV (2.7% of the mean size) in ωB97M-V, 1.68 (2.7%) in ωB97M(2) and 0.32 (2.1%) in CCSD(T) (on the 1 that gave a value). No scored case had Rh or Ir.", "enthalpy_at_25_°C_eV": {"ωB97M-V": -2.82, "ωB97M(2)": -2.81}}}, "doses": [{"dose": "Cu(hfac)2", "sum": "Cu(hfac)2(g) + 4 Al* → CuAl2(s) + 2 Al(hfac)*", "steps": [{"step": "Cu(hfac)2(g) → Cu(hfac)2*", "rev-vdW-DF2": [-6.16, 0.0, 3.6, 3.5, 3.5], "r²SCAN+rVV10": [-6.5, 0.0, 3.6, 3.5, 3.5], "optB88-vdW": [-6.59, 0.0, 3.6, 3.5, 3.5], "RPBE": [-3.28, 0.0, 3.6, 3.5, 3.5]}, {"step": "Cu(hfac)2* → Cu(hfac)* + hfac*, with no saddle by assumption", "note": "Many starts of Cu(hfac)2* fell apart as they relaxed on the learned potential PET-MAD, so the simulation lets it split and rejoin with no saddle, beside any path that has one. DFT didn't test that.", "reaction_energy_eV": {"rev-vdW-DF2": -1.25, "r²SCAN+rVV10": -0.97, "optB88-vdW": -1.3, "RPBE": -1.08}}, {"step": "Cu(hfac)* → Cu* + hfac*", "rev-vdW-DF2": [-0.27, 0.31, 8.9, 9.4, 9.8], "r²SCAN+rVV10": [-0.16, 0.53, 6.6, 7.5, 8.2], "optB88-vdW": [-0.4, 0.19, 10.2, 10.5, 10.7], "RPBE": [-0.18, 8.4, 9.0, 9.4], "bonds_at_the_saddle": "Cu–F 2.71 Å", "log10_prefactor": 12.2}, {"step": "Al* + hfac* → Al(hfac)*", "times": "2", "rev-vdW-DF2": [0.67, 0.75, 4.9, 6.4, 7.5], "r²SCAN+rVV10": [0.45, 0.75, 4.9, 6.4, 7.5], "optB88-vdW": [0.78, 0.83, 4.1, 5.7, 6.9], "RPBE": [0.7, 0.77, 4.8, 6.3, 7.3], "bonds_at_the_saddle": "Al–O 2.70 Å", "log10_prefactor": 13.0}, {"step": "Cu* → Cu(s)", "reaction_energy_eV": {"rev-vdW-DF2": -0.4, "r²SCAN+rVV10": -0.4, "RPBE": -0.32}}, {"step": "1/2 Cu(s) + Al* → 1/2 CuAl2(s)", "times": "2", "reaction_energy_eV": {"rev-vdW-DF2": -0.31, "r²SCAN+rVV10": -0.4, "optB88-vdW": -0.26, "RPBE": -0.27}}]}, {"dose": "AlH(CH3)2", "sum": "2 Al(hfac)* + 4 [AlH(CH3)2]2(g) → 2 Al(hfac)(CH3)2(g) + 4 Al(CH3)3(g) + 4 Al* + 4 H2(g)", "steps": [{"step": "[AlH(CH3)2]2(g) → 2 AlH(CH3)2*", "times": "4", "rev-vdW-DF2": [-1.52, 0.0, 4.8, 4.4, 2.9], "r²SCAN+rVV10": [-1.68, 0.0, 4.9, 4.8, 4.2], "optB88-vdW": [-1.56, 0.0, 4.8, 4.5, 3.1], "RPBE": [-0.58, 0.0, 4.7, 3.1, 1.5]}, {"step": "AlH(CH3)2* → Al(CH3)2* + H*", "times": "8", "rev-vdW-DF2": [0.43, 0.45, 8.0, 8.8, 9.4], "r²SCAN+rVV10": [0.43, 0.61, 7.0, 8.1, 8.9], "optB88-vdW": [0.48, 0.48, 7.5, 8.4, 9.1], "RPBE": [0.51, 0.51, 7.1, 8.1, 8.8], "bonds_at_the_saddle": "Al–H 2.59 Å", "log10_prefactor": 12.8}, {"step": "Al(CH3)2* → Al(CH3)* + CH3*", "times": "4", "rev-vdW-DF2": [-0.16, 0.08, 12.0, 12.1, 12.2], "r²SCAN+rVV10": [-0.07, 0.15, 11.3, 11.6, 11.8], "optB88-vdW": [-0.19, 0.06, 12.2, 12.3, 12.4], "RPBE": [-0.34, 0.05, 12.3, 12.4, 12.5], "bonds_at_the_saddle": "Al–C 2.68 Å", "log10_prefactor": 12.8}, {"step": "Al(CH3)* → Al* + CH3*", "times": "4", "rev-vdW-DF2": [-0.18, 0.32, 8.5, 9.1, 9.4], "r²SCAN+rVV10": [-0.04, 0.44, 7.2, 8.0, 8.5], "optB88-vdW": [-0.23, 0.31, 8.6, 9.1, 9.5], "RPBE": [-0.16, 0.45, 7.1, 7.9, 8.5], "bonds_at_the_saddle": "Al–C 2.38 Å", "log10_prefactor": 11.9}, {"step": "Al(hfac)* + CH3* → Al(hfac)(CH3)*", "times": "2", "rev-vdW-DF2": [-0.93, 5.8, 6.9, 7.6], "r²SCAN+rVV10": [-0.92, 0.46, 7.2, 8.0, 8.6], "optB88-vdW": [-1.05, 0.61, 5.5, 6.6, 7.4], "RPBE": [-0.88, 0.56, 6.1, 7.1, 7.8], "bonds_at_the_saddle": "Al–C 2.51 Å", "log10_prefactor": 12.0}, {"step": "Al(hfac)(CH3)* + CH3* → Al(hfac)(CH3)2*", "times": "2", "rev-vdW-DF2": [0.25, 0.74, 3.1, 4.6, 5.6], "r²SCAN+rVV10": [0.23, 0.53, 5.4, 6.4, 7.2], "optB88-vdW": [0.3, 0.86, 1.9, 3.6, 4.7], "RPBE": [0.34, 1.0, 0.4, 2.3, 3.7], "bonds_at_the_saddle": "Al–C 2.74 Å", "log10_prefactor": 11.1}, {"step": "Al(hfac)(CH3)2* → Al(hfac)(CH3)2(g)", "times": "2", "rev-vdW-DF2": [2.5, 2.5, -6.1, -1.5, 1.7], "r²SCAN+rVV10": [2.61, 2.61, -7.3, -2.5, 0.8], "optB88-vdW": [2.75, 2.75, -8.8, -3.8, -0.2], "RPBE": [0.61, 0.61, 13.0, 13.1, 13.1], "log10_prefactor": 20.4}, {"step": "Al(CH3)2* + CH3* → Al(CH3)3*", "times": "4", "rev-vdW-DF2": [0.06, 0.23, 9.2, 9.7, 10.0], "r²SCAN+rVV10": [0.05, 0.16, 10.0, 10.3, 10.5], "optB88-vdW": [0.02, 0.25, 9.0, 9.4, 9.8], "RPBE": [0.09, 0.38, 7.6, 8.3, 8.8], "bonds_at_the_saddle": "Al–C 2.66 Å", "log10_prefactor": 11.6}, {"step": "Al(CH3)3* → Al(CH3)3(g)", "times": "4", "rev-vdW-DF2": [0.98, 0.98, 7.4, 9.1, 10.2], "r²SCAN+rVV10": [1.14, 1.14, 5.8, 7.7, 9.1], "optB88-vdW": [1.03, 1.03, 6.9, 8.7, 9.9], "RPBE": [0.21, 0.21, 13.0, 13.1, 13.1], "log10_prefactor": 17.7}, {"step": "2 H* → H2*", "times": "4", "rev-vdW-DF2": [0.13, 0.76, 5.3, 6.6, 7.6], "r²SCAN+rVV10": [0.1, 0.66, 6.5, 7.6, 8.4], "optB88-vdW": [0.22, 0.9, 3.9, 5.5, 6.6], "RPBE": [0.07, 0.81, 4.8, 6.2, 7.2], "bonds_at_the_saddle": "H–H 1.10 Å", "log10_prefactor": 13.3}, {"step": "H2* → H2(g)", "times": "4", "rev-vdW-DF2": [0.05, 0.05, 11.3, 11.2, 11.2], "r²SCAN+rVV10": [0.05, 0.05, 11.3, 11.3, 11.2], "optB88-vdW": [0.06, 0.06, 11.2, 11.1, 11.1], "RPBE": [-0.01, 0.0, 12.0, 11.8, 11.6], "log10_prefactor": 11.7}]}]}, "competing_reactions": {"fastest_steps_of_each_reactant_and_ligand": {"Cu(hfac)2*": [{"step": "Cu(hfac)2* → Cu(hfac)* + hfac*, with no saddle by assumption", "values": "as above"}, {"step": "Cu(hfac)2* → Cu(hfac)* + hfac*", "rev-vdW-DF2": [-1.25, 8.5, 9.1, 9.6], "r²SCAN+rVV10": [-0.97, 0.54, 6.5, 7.5, 8.2], "optB88-vdW": [-1.3, 0.29, 9.2, 9.7, 10.1], "RPBE": [-1.08, 0.29, 9.2, 9.7, 10.1], "bonds_at_the_saddle": "Cu–O 2.83 Å", "log10_prefactor": 12.2}, {"step": "Cu(hfac)2* + H* → Cu(hfac)* + Hhfac*", "rev-vdW-DF2": [-0.64, 1.21, 0.0, 2.2, 3.8], "r²SCAN+rVV10": [-0.55, 1.15, 0.6, 2.7, 4.2], "optB88-vdW": [-0.54, 1.36, -1.6, 0.8, 2.6], "RPBE": [-0.51, 1.25, -0.4, 1.8, 3.4], "bonds_at_the_saddle": "Cu–O 2.63 Å, O–H 1.22 Å", "log10_prefactor": 12.8}, {"step": "Cu(hfac)2* → Cu(hfac)2(g)", "rev-vdW-DF2": [6.16, 6.16, -45.8, -34.4, -26.3], "r²SCAN+rVV10": [6.5, 6.5, -49.5, -37.4, -28.9], "optB88-vdW": [6.59, 6.59, -50.5, -38.2, -29.6], "RPBE": [3.28, 3.28, -15.1, -9.0, -4.8], "log10_prefactor": 19.8}], "AlH(CH3)2*": [{"step": "AlH(CH3)2* → AlH(CH3)* + CH3*", "rev-vdW-DF2": [-0.07, 0.17, 9.7, 10.0, 10.2], "r²SCAN+rVV10": [0.03, 0.1, 10.4, 10.6, 10.7], "optB88-vdW": [-0.15, 0.22, 9.1, 9.5, 9.8], "RPBE": [-0.19, 0.28, 8.5, 9.0, 9.4], "bonds_at_the_saddle": "Al–C 2.66 Å", "log10_prefactor": 11.5}, {"step": "AlH(CH3)2* → Al(CH3)2* + H*", "values": "as above"}, {"step": "AlH(CH3)2* → AlH(CH3)2(g)", "rev-vdW-DF2": [1.53, 1.53, 1.5, 4.2, 6.0], "r²SCAN+rVV10": [1.71, 1.71, -0.4, 2.6, 4.7], "optB88-vdW": [1.57, 1.57, 1.2, 3.9, 5.8], "RPBE": [0.97, 0.97, 7.5, 9.1, 10.2], "log10_prefactor": 17.7}], "hfac*": [{"step": "hfac* → CF3CCHC(CF3)O* + O*", "rev-vdW-DF2": [-1.23, 0.22, 10.9, 11.3, 11.6], "r²SCAN+rVV10": [-1.44, 0.23, 10.7, 11.1, 11.5], "optB88-vdW": [-1.3, 0.18, 11.3, 11.6, 11.9], "RPBE": [-1.35, 0.21, 11.0, 11.4, 11.6], "bonds_at_the_saddle": "C–O 1.89 Å", "log10_prefactor": 13.2}, {"step": "hfac* → CF2C(O)CHC(CF3)O* + F*", "rev-vdW-DF2": [-1.74, 0.4, 9.0, 9.8, 10.4], "r²SCAN+rVV10": [-1.78, 0.28, 10.4, 10.9, 11.3], "optB88-vdW": [-1.8, 0.46, 8.4, 9.3, 10.0], "RPBE": [-1.77, 0.38, 9.3, 10.0, 10.6], "bonds_at_the_saddle": "C–F 1.66 Å", "log10_prefactor": 13.3}, {"step": "hfac* → CF3C(O)CC(CF3)O* + H*", "rev-vdW-DF2": [0.95, 2.13, -8.1, -4.3, -1.7], "r²SCAN+rVV10": [0.96, 2.1, -7.8, -4.1, -1.5], "optB88-vdW": [0.93, 2.2, -8.9, -5.0, -2.3], "RPBE": [0.8, 2.04, -7.2, -3.6, -1.1], "bonds_at_the_saddle": "C–H 1.75 Å", "log10_prefactor": 14.4}], "CH3*": [{"step": "CH3* → CH2* + H*", "rev-vdW-DF2": [-0.02, 1.47, -2.2, 0.3, 2.0], "r²SCAN+rVV10": [-0.15, 1.42, -1.6, 0.7, 2.4], "optB88-vdW": [-0.06, 1.52, -2.7, -0.1, 1.7], "RPBE": [0.11, 1.64, -4.0, -1.2, 0.8], "bonds_at_the_saddle": "C–H 1.74 Å", "log10_prefactor": 13.2}, {"step": "CH3* → CH3(g)", "rev-vdW-DF2": [2.27, 2.27, -7.6, -3.6, -0.8], "r²SCAN+rVV10": [2.11, 2.11, -5.8, -2.1, 0.4], "optB88-vdW": [2.3, 2.3, -7.8, -3.8, -1.0], "RPBE": [1.95, 1.95, -4.1, -0.8, 1.6], "log10_prefactor": 16.4}]}, "the_precursor_alone": {"about": "One dose and purge of the precursor on the clean face at 400 °C, in rev-vdW-DF2's simulation.", "gases_given_off_less_taken_up_per_nm2": {"Cu(hfac)2(g)": -1.6, "CF2CCHCCF(g)": 0.08, "H2(g)": 0.0071}, "left_on_each_nm2": {"F*": 7.8, "O*": 2.7, "Al(hfac)*": 2.0, "Al*": 1.6, "CCCHCC*": 1.2, "Cu*": 0.079}, "one_of_its_routes": "3 CuAl2(s) + Cu(hfac)2(g) → 4 CuAl(s) + 2 Al(hfac)*", "steps": [{"step": "Cu(hfac)2(g) → Cu(hfac)2*", "values": "as above"}, {"step": "Cu(hfac)2* → Cu(hfac)* + hfac*, with no saddle by assumption", "values": "as above"}, {"step": "Cu(hfac)* → Cu* + hfac*", "values": "as above"}, {"step": "Cu* → Cu(s)", "values": "as above"}, {"step": "CuAl2(s) → CuAl(s) + Al*", "times": "3", "reaction_energy_eV": {"rev-vdW-DF2": 0.12, "r²SCAN+rVV10": 0.16, "optB88-vdW": 0.06, "RPBE": 0.08}}, {"step": "Al* + hfac* → Al(hfac)*", "times": "2", "values": "as above"}, {"step": "Cu(s) + Al* → CuAl(s)", "reaction_energy_eV": {"rev-vdW-DF2": -0.51, "r²SCAN+rVV10": -0.64, "optB88-vdW": -0.46, "RPBE": -0.46}}]}, "by_thermodynamics": {"about": "Each reactant's most favourable overall reaction by itself or with the film, whatever its rate, among the calculated solids and this network's gases, by rev-vdW-DF2's free energy at 300 °C.", "Cu(hfac)2": {"reaction": "21 CuAl2(s) + Cu(hfac)2(g) → 4/3 Al2O3(s) + 10/3 Al4C3(s) + 4 AlF3(s) + 22 CuAl(s) + H2(g)", "electronic energy, and free energy at 200, 300 and 400 °C with each gas at 1 bar, in eV": {"rev-vdW-DF2": [-52.07, -50.04, -49.5, -48.96], "r²SCAN+rVV10": [-57.48, -55.45, -54.91, -54.37], "optB88-vdW": [-56.62, -54.59, -54.05, -53.5], "RPBE": [-42.8, -40.77, -40.23, -39.68]}, "agreement": "The functionals agree on the sign at 300 °C, where they differ by up to 14.68 eV, or 30% of its mean size."}, "AlH(CH3)2": {"reaction": "5/3 CuAl2(s) + AlH(CH3)2(g) → 2/3 Al4C3(s) + 5/3 CuAl(s) + 7/2 H2(g)", "electronic energy, and free energy at 200, 300 and 400 °C with each gas at 1 bar, in eV": {"rev-vdW-DF2": [-0.55, -1.9, -2.07, -2.25], "r²SCAN+rVV10": [-0.7, -2.04, -2.22, -2.4], "optB88-vdW": [-0.76, -2.11, -2.28, -2.46], "RPBE": [0.45, -0.9, -1.07, -1.25]}, "agreement": "The functionals agree on the sign at 300 °C, where they differ by up to 1.21 eV, or 63% of its mean size."}}, "decomposition_in_the_gas": {"method": "Single points in Gaussian bases in our DFT code, on PBE0-D3(BJ) structures, for the single steps that a search with the learned potential OrbMol-v2 found likeliest. Saddles have transition-state theory's rates, and bonds that break without one a ceiling, from rejoining at every collision. The rates are for 10 Pa of the vapour in 100 Pa of N2, and are forward ones alone, so less is lost where the products rejoin. Surfaces, chains and routes of several steps aren't counted, and can be far faster. Against 5 measured rates of silanes' and aluminium alkyls' eliminations at high pressure, the rates were off by a mean factor of 18.1 in ωB97M-V, 19.8 in PBE0-D3(BJ) and 86.0 in r²SCAN-D4. As free-energy barriers, in ωB97M-V, 8 differences between them of over 0.2 eV (0.68 on average) were 29% off, and 100% had the right sign. So ωB97M-V missed our pass mark (tenfold, with differences under 50% off and 85% right in sign). No transition metal's rate was checked, nor the slowing at low pressure. These rates aren't in the simulation.", "Cu(hfac)2": {"fastest_at_400_°C": "Cu(hfac)2 → Cu(hfac) + hfac", "log10 of a ceiling on the calculated channels' forward rate per second at 200, 300 and 400 °C": {"ωB97M-V": [-12.0, -6.1, -2.0], "PBE0-D3(BJ)": [-12.3, -6.5, -2.4], "r²SCAN-D4": [-9.9, -5.6, -2.3], "ωB97M(2)": [-8.6, -3.4, 0.3]}}, "AlH(CH3)2": {"fastest_at_400_°C": "AlH(CH3)2 → AlH(CH3) + CH3", "log10 of a ceiling on the calculated channels' forward rate per second at 200, 300 and 400 °C": {"ωB97M-V": [-20.9, -14.0, -9.5], "PBE0-D3(BJ)": [-19.9, -12.5, -7.8], "r²SCAN-D4": [-18.8, -11.5, -6.9], "ωB97M(2)": [-21.1, -13.9, -9.3], "CCSD(T)": [-20.2, -13.2, -8.7]}, "notes_on_the_results": {"doubts": ["The splitting of Al2H2(CH3)4 or Al3H3(CH3)6 isn't counted as decomposition. In ωB97M-V, under 0.1% of the formula units in 10 Pa are single AlH(CH3)2 at 100 °C, and 99.9% at 400 °C. The total lacks their reactions with each other, and the oligomers' own channels."]}}}}, "simulated_growth": {"about": "Simulated every 25 °C. Growth is the metal's atoms a nm² in the last cycle, and counts from 0.15. It's unlimited, as in chemical vapour deposition, if it's over 30 or if a dose of the precursor by itself still deposits over a quarter as much after 200 to 1,900 s of it, on the shared steps, which lack any traps or routes that this cycle's add. That deposit may then still be changing, by tenfold or more. What one reactant deposits otherwise is named at about that share, and etching is a net loss of the metal. Such rates assume an endless supply of gas. Self-limited growth needn't be saturated, since the cycle may clear the residues that stop a reactant by itself. A window is where growth is self-limited, the metal's share of the deposit is within 9 at.% of the film's, the precursor doesn't go on depositing with its residues, and no foreign solid is named. One is named only if it's favoured at the end of every dose (in unlimited growth, of the precursor's), among the elements and the incomplete set of compounds, nearly all binary, that were calculated. The face also has to hold over one atom a nm² of each of its foreign elements, even if only in whole ligands, so a solid may be favoured within a window too. Of several, the one that gains most for each of its atoms is named, though another may be more stable. Where the cycles swing, and no solid passes that test in all of them, one that passes it in over half of them is named. All four functionals put every checked deposition from a halide, a carbonyl or RuO4 too far uphill, by about half of its enthalpy's mean size, so a lack of growth, or etching, may be false even where they agree.", "doubt": "As the precursor lands, a ligand already lets go of much of its hold on the metal, so its binding includes that, and its first barriers aren't those of the whole molecule. Whether a search finds such a form is partly chance, and can make similar precursors' binding differ by over 2 eV. The precursor's carbon has no sink in the model's main runs, so any that stays shuts the face, and limits the growth by assumption. A lack of deposition by the precursor alone, or a window's upper end, is therefore no sign that it's stable. In the other limit, if its carbon can also become graphite with no barrier, which may be too easy, the precursor alone still stops up to 650 °C in rev-vdW-DF2. Other residues, or fragments that don't reach bare C, can still shut the face, so that is no sign of stability either. At 175 to 200 °C in optB88-vdW the cycles don't settle, but swing, and their mean is given. Such swings need the model's uniform layer, and may not be real. Near or below the simulated amounts of F* and O*, DFT's layers rebuild the face or react, so their saturation is unsure, and a real face may go on reacting.", "rev-vdW-DF2": {"°C": [100, 150, 200, 250, 300, 350, 400], "Cu in a cycle": [0, 0.29, 0.56, 0.98, 0.98, 0.12], "Al in a cycle": [0, 5.2, 160, 49000, 100000, 50000], "Cu from the precursor alone, with no sink for its carbon": [0, 0, 0, 0, 0, 0, 0], "Cu from the precursor alone, if its residues can form solids, and its carbon graphite, with no barrier": [0, 0, 0, 0, 0, 0, 0], "atoms from AlH(CH3)2 alone, in one dose after a long exposure of the clean face": [880, 13000, 110000, 620000, 2500000, 4500000, 4200000], "still_changing_in_the_last_cycle": "125 to 150, 200 to 250 and 350 to 400 °C", "C left in broken ligands by its first dose": [7.4, 5.6, 5.5, 5.5, 5.6, 5.9, 6.3], "at_100_°C_where_the_cycles_give_no_growth": {"left_on_each_nm2": {"F*": 8.0, "O*": 3.2, "Al(hfac)*": 1.9, "Al*": 1.4}, "most_limiting_step": "The face is still slowly filling with C, of which the doses remove less than they bring."}}, "r²SCAN+rVV10": {"outcomes": {"50 to 150 °C": "no growth of CuAl2, with solid Al2O3 favoured; the co-reactant by itself, from the clean face, goes on depositing its own metal", "200 °C": "the cycles deposit an excess of the co-reactant's metal, off the film's composition, with solid C favoured; the co-reactant by itself, from the clean face, goes on depositing its own metal", "225 to 250 °C": "the cycles deposit an excess of the co-reactant's metal, with solid Al2O3 favoured; the co-reactant by itself, from the clean face, goes on depositing its own metal", "275 to 650 °C": "the cycles deposit an excess of the co-reactant's metal, off the film's composition, with solid Al2O3 favoured; the co-reactant by itself, from the clean face, goes on depositing its own metal"}, "°C": [100, 150, 200, 250, 300, 350, 400], "Cu in a cycle": [0, 0, 0, 0.98, 0.99, 0.99], "Al in a cycle": [0, 0.072, 340, 2500, 16000, 900000, 1100000], "Cu from the precursor alone, with no sink for its carbon": [0, 0, 0, 0, 0, 0, 0], "Cu from the precursor alone, if its residues can form solids, and its carbon graphite, with no barrier": [0, 0, 0, 0, 0, 0, 0], "atoms from AlH(CH3)2 alone, in one dose after a long exposure of the clean face": [900, 14000, 28000, 290000, 2000000, 5700000, 4800000], "still_changing_in_the_last_cycle": "150 to 300 and 400 to 450 °C", "C left in broken ligands by its first dose": [5.6, 5.3, 5.5, 5.6, 5.8, 6.2, 6.4], "at_150_°C_where_the_cycles_give_no_growth": {"left_on_each_nm2": {"F*": 8.0, "Al*": 5.7, "O*": 3.2, "Al(CH3)*": 2.0}, "most_limiting_step": "None was found within a few cycles, but making 2 H* → H2* ten times faster both ways helps later. Over the last 20 of 200 more cycles the mean growth is 1.4e-08 with that haste, and 7.3e-09 without. No other step was followed so long."}}, "optB88-vdW": {"outcomes": {"50 to 125 °C": "no growth of CuAl2, with solid Al2O3 favoured; the co-reactant by itself, from the clean face, goes on depositing its own metal", "150 °C": "no growth of CuAl2, with solid C favoured; the co-reactant by itself, from the clean face, goes on depositing its own metal", "175 °C": "growth, with solid C favoured; the co-reactant by itself, from the clean face, goes on depositing its own metal", "200 to 225 °C": "growth, off the film's composition, with solid C favoured; the co-reactant by itself, from the clean face, goes on depositing its own metal", "250 °C": "the cycles deposit an excess of the co-reactant's metal, with solid C favoured; the co-reactant by itself, from the clean face, goes on depositing its own metal", "275 °C": "the cycles deposit an excess of the co-reactant's metal, off the film's composition, with solid C favoured; the co-reactant by itself, from the clean face, goes on depositing its own metal", "300 °C": "the cycles deposit an excess of the co-reactant's metal, with solid C favoured; the co-reactant by itself, from the clean face, goes on depositing its own metal", "325 °C": "the cycles deposit an excess of the co-reactant's metal, off the film's composition, with solid C favoured; the co-reactant by itself, from the clean face, goes on depositing its own metal", "350 to 650 °C": "the cycles deposit an excess of the co-reactant's metal, off the film's composition, with solid Al2O3 favoured; the co-reactant by itself, from the clean face, goes on depositing its own metal"}, "°C": [100, 150, 200, 250, 300, 350, 400], "Cu in a cycle": [0, 0.096, 0.038, 0.12, 0.82, 0.89], "Al in a cycle": [0, 0.1, 47, 440, 8100, 24000], "Cu from the precursor alone, with no sink for its carbon": [0, 0, 0, 0, 0, 0, 0], "Cu from the precursor alone, if its residues can form solids, and its carbon graphite, with no barrier": [0, 0, 0, 0, 0, 0, 0], "atoms from AlH(CH3)2 alone, in one dose after a long exposure of the clean face": [28, 500, 5300, 38000, 180000, 670000, 1500000], "still_changing_in_the_last_cycle": "125 to 150, 225 to 300 and 425 to 475 °C", "where_the_layer_swings_from_cycle_to_cycle_so_that_the_last_ones'_mean_is_given": "175 to 200 °C", "C left in broken ligands by its first dose": [6.2, 5.4, 5.5, 5.6, 5.8, 6.2, 6.4], "at_150_°C_where_the_cycles_give_no_growth": {"left_on_each_nm2": {"F*": 8.6, "O*": 3.4, "Al*": 2.8}, "most_limiting_step": "None was confirmed. Making Al(CH3)2* + CH3* → Al(CH3)3* ten times faster both ways raises the growth a few cycles later from 0.095 to 0.15, the most of 13 tried that pile up no residue, but that gain fades. Over the last 20 of 200 more cycles the mean growth is 0.17 with that haste, and 0.12 without. No other step was followed so long."}}, "RPBE": {"outcomes": {"50 °C": "no growth of CuAl2, with solid Al2O3 favoured; the co-reactant by itself, from the clean face, goes on depositing its own metal", "75 to 150 °C": "no growth of CuAl2, with solid C favoured; the co-reactant by itself, from the clean face, goes on depositing its own metal", "175 to 650 °C": "the cycles deposit an excess of the co-reactant's metal, with solid Al2O3 favoured; the co-reactant by itself, from the clean face, goes on depositing its own metal"}, "°C": [100, 150, 200, 250, 300, 350, 400], "Cu in a cycle": [0, 0, 0, 0, 0.026, 0.017, 0], "Al in a cycle": [0, 0.014, 7.6, 120, 270, 380, 830], "Cu from the precursor alone, with no sink for its carbon": [0, 0, 0, 0, 0, 0, 0], "Cu from the precursor alone, if its residues can form solids, and its carbon graphite, with no barrier": [0, 0, 0, 0, 0, 0, 0], "atoms from AlH(CH3)2 alone, in one dose after a long exposure of the clean face": [2.6, 48, 320, 810, 1100, 1700], "still_changing_in_the_last_cycle": "175 and 300 to 375 °C", "C left in broken ligands by its first dose": [7.3, 5.4, 4.9, 4.9, 5.0, 5.4, 5.8], "at_150_°C_where_the_cycles_give_no_growth": {"left_on_each_nm2": {"Al*": 7.3, "F*": 7.3, "O*": 2.9, "CCCHCC*": 0.88}, "most_limiting_step": "None was confirmed. Making Al(CH3)2* + CH3* → Al(CH3)3* ten times faster both ways raises the growth a few cycles later from 1.8e-05 to 0.0057, the most of 19 tried that pile up no residue, but that gain fades. Over the last 20 of 200 more cycles the mean growth is 0.0034 with that haste, and 0.0038 without. No other step was followed so long."}}, "rev-vdW-DF2, if every adsorbate crowds every other": {"50 to 175 °C": "no growth of CuAl2, with solid Al2O3 favoured; the co-reactant by itself, from the clean face, goes on depositing its own metal", "200 °C": "no growth of CuAl2, with solid C favoured; the co-reactant by itself, from the clean face, goes on depositing its own metal", "225 °C": "no growth of CuAl2, with solid C favoured", "250 to 375 °C": "no growth of CuAl2, with solid C favoured; the co-reactant by itself, from the clean face, goes on depositing its own metal", "400 to 425 °C": "no growth of CuAl2, with solid Al2O3 favoured; the co-reactant by itself, from the clean face, goes on depositing its own metal", "450 to 650 °C": "the cycles deposit an excess of the co-reactant's metal, with solid Al2O3 favoured; the co-reactant by itself, from the clean face, goes on depositing its own metal"}}, "one_simulated_cycle": {"about": "Cycle 100 of rev-vdW-DF2's simulation at 125 °C, on each nm². Only the largest amounts are given.", "doses": [{"dose": "Cu(hfac)2", "gases_given_off_less_taken_up": {"AlH2(hfac)(g)": 0.26, "Al(hfac)(CH3)2(g)": 0.058}, "left_after_its_purge": {"Al*": 11, "F*": 8.1, "O*": 3.2, "CCCHCC*": 1.0, "Al(hfac)(CH3)*": 0.95, "Al(hfac)*": 0.6}, "change_in_solids": {"Al(s)": -0.93, "CuAl2(s)": 0.35}}, {"dose": "AlH(CH3)2", "gases_given_off_less_taken_up": {"Al(CH3)3(g)": 2.5, "[AlH(CH3)2]2(g)": -2.2, "H2(g)": 1.8, "AlH(CH3)2(g)": 0.53, "Al(hfac)(CH3)2(g)": 0.4, "[AlH(CH3)2]3(g)": -0.059}, "left_after_its_purge": {"Al*": 11, "F*": 8.1, "O*": 3.2, "CCCHCC*": 1.0, "AlH(hfac)*": 0.77, "Al(hfac)(CH3)*": 0.74}, "change_in_solids": {"Al(s)": 1.2}}], "atoms_still_piling_up_in_each_cycle": {"F": 0.014}}, "simulated_window_up_to_400_°C": {"rev-vdW-DF2": "none", "r²SCAN+rVV10": "none", "optB88-vdW": "none", "RPBE": "none", "agreement": "No functional has one.", "rev-vdW-DF2, if every adsorbate crowds every other": "none"}}